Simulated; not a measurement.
{"formula": "TaIr3", "space_group": "Pm-3m", "property": "vacancy", "of": {"defect": "Ta vacancy", "charge": 0}, "method": {"name": "r²SCAN supercell, relaxed in a fixed cell", "program": "dft", "known_error": "In 25 pure metals the vacancy's energy was 0.3 eV from the measured one on average and up to 1.1 eV off; no alloy or metallic compound was checked, and of magnetic compounds only two oxides, whose O vacancies were 0.3 and 0.9 eV too high."}, "notes": ["It is in a supercell of 48 atoms that repeats every 9.5 Å.", "In the compound the chemical potential of Ta is at most its element's, and wherever it is lower, the vacancy costs less by as much.", "The values leave out spin–orbit coupling."], "caution": "Some of these results are doubtful; see the notes after them.", "values": {"formation_energy_with_its_atom_put_in_its_element_eV": 5.07, "the_same_with_no_atom_moved_eV": 5.14, "element_as": "bcc Ta (space group Im-3m)", "change_of_net_moment_muB": 0.0}, "structure": {"cell": {"a": 3.898}, "sites": [["Ta", "1a", 0, 0, 0], ["Ir", "3c", 0, 0.5, 0.5]], "relaxed_in": "r²SCAN", "starting_structure": "a measured one from the Crystallography Open Database"}, "ground_state": {"method": "r²SCAN", "program": "dft", "energy_above_hull_meV_per_atom": 0, "magnetic_order": "none"}, "notes_on_the_results": {"notes": ["Relaxing moves the nearest atoms: 12 Ir by 0.01 Å inwards on average.", "The defect shifts the Fermi level of so small a cell, so the energy can lie 0.5 eV above a lone defect's.", "A learned potential (PET-OMat) gave DFT its first guess, and found no other low minimum by pushing the atoms around this vacancy."]}, "run_times": {"this_property": ["The learned potential PET-OMat, relaxations of a supercell with a vacancy (47 atoms, 1 defect position): 21 s on 16 vCPUs (Intel Xeon).", "r²SCAN relaxation in a fixed cell, 2 runs (3×3×3 k-mesh, 3 steps): 65 s (47 atoms) and 2.4 min (48 atoms) on 16 vCPUs (AMD EPYC).", "r²SCAN single point, 4 runs (47 atoms): from 20 s (3×3×3 k-mesh) to 2.8 min (3×3×3 k-mesh, spin-polarised) on 16 vCPUs (AMD EPYC), summing to 6.6 min.", "r²SCAN single point, 2 runs (4 atoms): 7 s (324 k-points) and 44 s (2,592 k-points) on 4 vCPUs (AMD EPYC).", "Together these used 2.8 vCPU-hours.", "Its runs, timed or not, include those on the perfect crystal, but not any shared ones behind its element's energy."]}}